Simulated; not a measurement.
{"formula": "BaCa(BO3)F", "space_group": "Cm", "property": "spin–orbit splittings at the band edges", "method": {"name": "r²SCAN with spin–orbit coupling", "program": "dft", "known_error": "In our tests on 11 semiconductors with no atom heavier than tellurium, r²SCAN's split-off energies were typically 5% under the measured ones (in Carrier and Wei, arXiv:cond-mat/0403409), while its gaps are usually too narrow, and its spin splittings have had only one test against measurement (Sakano et al., arXiv:1205.3005)."}, "notes": ["The bands, and so the gap, were made self-consistent with spin–orbit coupling, with no atom moved.", "Coordinates of k are in the reciprocal axes of the conventional cell.", "The remaining notes are on the crystal's structure and ground state.", "The gap in r²SCAN is typically 20 to 30% too narrow, by our tests."], "structure": {"cell": {"a": 8.765, "b": 15.895, "c": 4.416, "beta": 90.7}, "sites": [["Ba", "2a", 0, 0, 0], ["Ba", "4b", 0.0787, 0.3493, 0.9376], ["Ca", "2a", 0.3355, 0, 0.4915], ["Ca", "4b", 0.4087, 0.3056, 0.438], ["B", "2a", 0.7094, 0, 0.4642], ["B", "4b", 0.2192, 0.1629, 0.4529], ["O", "2a", 0.5911, 0, 0.6681], ["O", "4b", 0.1203, 0.0951, 0.4675], ["O", "4b", 0.1611, 0.244, 0.4469], ["O", "4b", 0.2696, 0.4252, 0.3634], ["O", "4b", 0.3756, 0.1508, 0.445], ["F", "2a", 0.3102, 0, 0.9904], ["F", "4b", 0.4001, 0.3069, 0.9365]], "relaxed_in": "r²SCAN", "starting_structure": "a calculated one from the Alexandria database"}, "values": {"r²SCAN_gap_without_the_coupling_eV": 4.53, "r²SCAN_gap_with_the_coupling_eV": 4.53, "valence_top_at": "zone-boundary point k = (0, 0, 0.5)", "conduction_bottom_at": "Γ", "valence_spin_splitting_meV": 0, "valence_spin_splitting_coefficient_α_eV_Å": "under 0.05", "conduction_spin_splitting_meV": 0, "conduction_spin_splitting_coefficient_α_eV_Å": "under 0.05"}, "ground_state": {"method": "r²SCAN", "program": "dft", "energy_above_hull_meV_per_atom": 7, "magnetic_order": "none"}, "notes_on_the_results": {"notes": ["Without the coupling, neither edge is a threefold level that lies clear of the other bands, so no split-off energy is given.", "Spins at the valence edge: the band's two branches lie within 1 meV of each other. Near the zone-boundary point k = (0, 0, 0.5) they have no splitting that is linear in k, or one with a coefficient under 0.05 eV Å.", "Spins at the conduction edge: the band's two branches lie within 1 meV of each other. Near Γ they have no splitting that is linear in k, or one with a coefficient under 0.05 eV Å. The fit gives about 0.020, which is too small to be resolved here."]}, "run_times": {"this_property": ["r²SCAN+SOC single point with band energies (21 atoms, 32 k-points, with a search for the band edges over many further k-points): 1.8 min on 16 vCPUs (AMD EPYC)."]}}